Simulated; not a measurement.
{"formula": "Ba2RhPd3Sn4", "space_group": "P-4m2", "property": "optical response and colour of a metal", "method": {"name": "r²SCAN", "program": "dft", "known_error": "In our tests on 21 metals, its reflectance near 633 nm missed the measured one by 4 percentage points in the median, but by 19 to 28 in copper, TiN and AuAl₂, and in an earlier test by 38 in VN."}, "notes": ["The spectrum is that of independent particles, without local fields or spin–orbit coupling. The free electrons' damping isn't calculated, but taken as 0.1 eV. The transitions between bands are smeared by 0.1 eV, and their lifetimes, which would smooth peaks and dips, are left out.", "A reflectance is a flat surface's at normal incidence, and the colour is that of its mirror reflection in daylight. They and ε are means over polarisations. The film is free-standing and has that mean ε, and the sunlight is AM1.5G. The sphere is far smaller than the wavelength, and a value for a range is a mean over photon energy.", "The lowest plasmon is taken as the first energy at which ε₁ rises through zero with an ε₂ under 2, or under 5 if that zero is sharp. The strongest peak of energy loss can lie far higher. Over 8 eV ε₁ often grazes zero, so the plasmon can be many eV wide, and another zero could have counted. Its energy hasn't been tested against measurement."], "values": {"unscreened_plasma_energy_of_free_electrons_eV": 4.22, "least_unscreened_plasma_energy_over_polarisations_eV": 2.7, "polarisation_of_plasmon_and_onset": "across c", "lowest_plasmon_eV": 11.37, "interband_onset_eV": null, "reflectance_percent": {"450 nm": 40, "550 nm": 59, "633 nm": 62, "650 nm": 62}, "permittivity_at_633_nm": {"ε1": -8.1, "ε2": 12}, "interband_ε2": {"0.5 eV": 54, "0.75 eV": 50, "1 eV": 37, "1.25 eV": 27, "1.5 eV": 18, "2 eV": 11, "3 eV": 5.6, "5 eV": 6.5}, "plasmonic_quality_−ε1/ε2_at_633_nm": 0.69, "colour_CIELAB": {"L*": 81, "a*": -2, "b*": 16, "C*": 17}, "sunlight_absorbed_by_an_opaque_piece_percent": 37, "daylight_through_a_10_nm_film_percent": 42, "width_of_hyperbolic_range_eV": 0.0, "absorption_of_a_small_sphere_in_water_um2_per_um3": {"400 to 700 nm": 32, "700 to 1350 nm": 5.5}, "mean_interband_ε2_from_800_to_2500_nm": 36}, "structure": {"cell": {"a": 4.719, "c": 10.89}, "sites": [["Ba", "2g", 0, 0.5, 0.2454], ["Rh", "1a", 0, 0, 0], ["Pd", "1b", 0.5, 0.5, 0], ["Pd", "2g", 0, 0.5, 0.6298], ["Sn", "1c", 0.5, 0.5, 0.5], ["Sn", "1d", 0, 0, 0.5], ["Sn", "2g", 0, 0.5, 0.8852]], "relaxed_in": "r²SCAN", "starting_structure": "a calculated one from the Alexandria database"}, "ground_state": {"method": "r²SCAN", "program": "dft", "energy_above_hull_meV_per_atom": 13, "magnetic_order": "none"}, "notes_on_the_results": {"notes": ["The free electrons' plasma energy is 4.22 eV (4.8 across c and 2.7 along c). The plasmon is given for light polarised across c, where the crystal conducts best. That polarisation's ε₁ first rises through zero at 3.54 eV, but with an ε₂ of 5.1 that is too damped to count as a plasmon. The lowest zero that is sharp, or has little loss, is the plasmon at 11.37 eV.", "Up to 8 eV, the mean ε₂ of the transitions between bands has a local peak of 7.4 at 4.6 eV. For light polarised across c, the ε₂ of the transitions between bands is already over 1 at 0.3 eV, the lowest energy that is looked at, so no onset is given. A clear window, in which it stays under 1 just above the plasmon, is looked for only where the plasmon lies under 5 eV.", "At 633 nm, by axis, ε is −9.9 + 12i across c and −4.5 + 11i along c. Depending on the polarisation, it reflects 66% across c and 54% along c, a contrast of 12 points.", "Between 0.5 and 5 eV, a small sphere of it in water absorbs with its most prominent peak at 3.15 eV, where its cross-section for each volume is 47 μm² per μm³ and ε is −1.3 + 5.4i for the polarisation that absorbs most. By 5 eV that cross-section has risen further, to 62. The sphere's plasmon needs ε₁ near −3.5 and a small ε₂.", "From 4.76 eV to 5.93 eV, ε₁ is negative for one polarisation and positive for another, and that is the widest of several such stretches. But to count as hyperbolic it has to be larger in size than ε₂ in both, and no such range is 0.05 eV wide. Within that stretch it comes nearest at 5.66 eV, where ε is 0.72 + 5.7i across c and −0.79 + 6.3i along c."]}, "run_times": {"this_property": ["r²SCAN single point with independent-particle optics (10 atoms, 256 k-points, 128-point k-mesh for the optics, 175 bands, k·p interpolation between the k-points): 2.3 min on 4 vCPUs (AMD EPYC)."]}}